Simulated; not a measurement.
{"formula": "NaGdRhH6", "space_group": "F-43m", "property": "electric field gradients and quadrupole couplings", "method": {"name": "r²SCAN", "program": "dft", "known_error": "In our tests on 74 crystals, none a known magnet or with a U, 83 quadrupole couplings lay typically 10% from the measured ones, but small ones can be far off, and in four salts with nearly degenerate d orbitals Fe's Mössbauer splittings were mostly 1.6 to 3 times too large."}, "notes": ["The gradients are for atoms at rest. Vzz is the tensor's principal value of largest size. A coupling is the size of eQVzz/h, for the isotope's tabulated quadrupole moment Q (Stone, IAEA, INDC(NDS)-0833, 2021).", "Spin–orbit coupling is left out, which can move the gradients at and beside Gd. In our tests it moved some heavy elements' by next to nothing, and Bi's in Bi₂Se₃ by over half.", "The gradients are those of the magnetic state, whose order, uneven filling of the orbitals or slight distortion can give a site a gradient or an asymmetry that the structure's symmetry forbids. Where it makes a site's atoms differ, the largest is given. An NQR line leaves out the hyperfine field of that order, which would split it.", "Our tests had no ²H.", "The remaining notes are on the crystal's structure and ground state.", "r²SCAN can choose the wrong magnetic order in a metal."], "caution": "Some of these results are doubtful; see the notes after them.", "values": {"sites": {"Na": {"Vzz_1e21_V_per_m2": 0.0}, "Gd": {"Vzz_1e21_V_per_m2": null}, "Rh": {"Vzz_1e21_V_per_m2": null}, "H": {"Vzz_1e21_V_per_m2": 0.63, "asymmetry": 0.41, "Vzz_axis": "along ⟨100⟩ (towards a neighbouring Rh)", "isotope": "2H", "quadrupole_coupling_size_MHz": 0.044, "highest_NQR_line_MHz": 0.037}}}, "structure": {"cell": {"a": 7.068}, "sites": [["Na", "4a", 0, 0, 0], ["Gd", "4b", 0.5, 0.5, 0.5], ["Rh", "4c", 0.25, 0.25, 0.25], ["H", "24g", 0.01, 0.25, 0.25]], "relaxed_in": "r²SCAN", "starting_structure": "a calculated one, made by putting other elements into a structure from the Materials Project or the Crystallography Open Database and relaxing it with the learned potential PET-OMat"}, "ground_state": {"method": "r²SCAN", "program": "dft", "energy_above_hull_meV_per_atom": 2, "magnetic_order": "antiferromagnetic", "kind_of_order_is_decided_in_this_method": false}, "notes_on_the_results": {"notes": ["In 10²¹ V/m², Vzz comes out as +0.14 (asymmetry 0.00) at Gd and −0.01 (asymmetry 0.00) at Rh. That isn't given as a value, since it changes much with the k-points.", "The remaining notes are on the crystal's structure and ground state.", "The magnetic order is undecided, since the lowest states are too close to rank with confidence."]}, "run_times": {"this_property": ["r²SCAN single point with electric field gradients, 2 runs (18 atoms, spin-polarised): 21 s (490 k-points) and 30 s (1,134 k-points) on 16 vCPUs (Intel Xeon)."]}}